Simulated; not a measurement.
{"series": "Loss of iBu from As(iBu)Z2 as a radical, in the gas", "what_changes": "the ligand Z, which stays", "about": "These values are gathered from the members' own records, and the series may have further members that aren't given here. A pair of members is compared in the methods that have both. The methods disagree on it if two put it in opposite orders, each by more than any stated margin, and it's otherwise too close to tell if one is within that margin. Signs are counted likewise. A percentage is null where the mean size is within the margin. Agreement between methods doesn't show that they're right.", "quantities": [{"quantity": "the reaction's enthalpy at 298 K, in kJ/mol", "methods_and_checks": ["Single points, in Gaussian bases, on PBE0-D3(BJ) structures, with shared vibrational and spin–orbit terms. CCSD(T) is in a triple-zeta basis, with MP2's correction to quadruple zeta. A member may never have been made. The check that follows covers only the members that are marked as within it. On 36 measured main-group bond enthalpies (nearly all to H, halogens or alkyls, and none of them to Ga or In), ωB97M-V is off by a mean of 10 kJ/mol (3.1%), and passes the marks that were set beforehand."], "members": [{"member": "AsH2(iBu) (Z = H)", "note": "It's within the check.", "ωB97M-V": 253.0, "PBE0-D3(BJ)": 249.6, "r²SCAN-D4": 232.7, "ωB97M(2)": 263.1, "CCSD(T)": 256.8}, {"member": "AsMe2(iBu) (Z = Me)", "note": "It's within the check.", "ωB97M-V": 261.7, "PBE0-D3(BJ)": 255.2, "r²SCAN-D4": 238.5, "ωB97M(2)": 272.2, "CCSD(T)": 266.7}, {"member": "As(iBu)Cl2 (Z = Cl)", "note": "It's within the check.", "ωB97M-V": 256.7, "PBE0-D3(BJ)": 250.5, "r²SCAN-D4": 233.5, "ωB97M(2)": 267.1, "CCSD(T)": 261.9}], "agreement": {"margin": 4.0, "all methods": {"on_each_member's_sign": {"agree": 3, "disagree": 0}, "on_each_pair's_order": {"agree": 2, "disagree": 0, "too_close_to_tell": 1}}, "PBE0-D3(BJ) against ωB97M-V": {"on_each_member's_sign": {"agree": 3, "disagree": 0}, "on_each_pair's_order": {"agree": 2, "disagree": 0, "too_close_to_tell": 1}, "mean_difference": -5.37, "mean_absolute_difference_as_percent_of_the_mean_size": 2.1, "mean_absolute_difference_in_changes_between_members_as_percent_of_their_mean_size": 35.6}, "r²SCAN-D4 against ωB97M-V": {"on_each_member's_sign": {"agree": 3, "disagree": 0}, "on_each_pair's_order": {"agree": 2, "disagree": 0, "too_close_to_tell": 1}, "mean_difference": -22.2, "mean_absolute_difference_as_percent_of_the_mean_size": 8.6, "mean_absolute_difference_in_changes_between_members_as_percent_of_their_mean_size": 33.3}, "ωB97M(2) against ωB97M-V": {"on_each_member's_sign": {"agree": 3, "disagree": 0}, "on_each_pair's_order": {"agree": 2, "disagree": 0, "too_close_to_tell": 1}, "mean_difference": 10.3, "mean_absolute_difference_as_percent_of_the_mean_size": 4.0, "mean_absolute_difference_in_changes_between_members_as_percent_of_their_mean_size": 4.6}, "CCSD(T) against ωB97M-V": {"on_each_member's_sign": {"agree": 3, "disagree": 0}, "on_each_pair's_order": {"agree": 2, "disagree": 0, "too_close_to_tell": 1}, "mean_difference": 4.67, "mean_absolute_difference_as_percent_of_the_mean_size": 1.8, "mean_absolute_difference_in_changes_between_members_as_percent_of_their_mean_size": 16.1}}}, {"quantity": "the length of the bond that breaks, in Å", "methods_and_checks": ["Relaxed in PBE0-D3(BJ), in the DFT code. On 33 measured gas-phase bond lengths, PBE0-D3(BJ) is off by a mean of 0.009 Å (0.5%), and passes the marks that were set beforehand."], "members": [{"member": "AsH2(iBu) (Z = H)", "PBE0-D3(BJ)": 1.98}, {"member": "AsMe2(iBu) (Z = Me)", "PBE0-D3(BJ)": 1.974}, {"member": "As(iBu)Cl2 (Z = Cl)", "PBE0-D3(BJ)": 1.962}]}]}